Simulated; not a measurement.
{"formula": "ScMnAl5", "space_group": "P4/mmm", "property": "Bader charges", "method": {"name": "r²SCAN, with Bader's analysis of the density", "program": "our DFT code", "known_error": "In our tests on over 100 crystals, our DFT code's and VASP's mean charges of an element differed by 0.01 e in the median, and by about 0.3 e at most, in perchlorates, where our DFT code's match a calculation with all the electrons."}, "notes": ["Sites are numbered by element in the order of the structure's list, and are given only where an element's atoms differ by 0.05 e or more.", "A Bader charge is not an oxidation state: in a salt it's usually smaller, and in an alloy it also counts how the atoms share the space.", "Our own script averages the atoms' charges, and gives any maximum of the density on a bond between two like atoms of a non-metal or metalloid to those atoms.", "Electrons between the atoms, as in an electride, count as an atom's unless the density has a maximum there.", "The remaining notes are on the crystal's structure and ground state.", "r²SCAN can give a metal moments that are too large, or that the real one lacks, and can choose the wrong order."], "caution": "The crystal's structure or ground state is in some doubt; see the notes after the results.", "structure": {"cell": {"a": 4.209, "c": 6.683}, "sites": [["Sc", "1a", 0, 0, 0], ["Mn", "1b", 0, 0, 0.5], ["Al", "1c", 0.5, 0.5, 0], ["Al", "4i", 0, 0.5, 0.2989]], "relaxed_in": "r²SCAN", "starting_structure": "a calculated one from the Alexandria database"}, "values": {"mean_charges_e": {"Sc": 1.33, "Mn": -2.42, "Al": 0.22}, "charges_of_unlike_sites_e": {"Al1": -0.6, "Al2": 0.42}, "mean_basin_volumes_Å3": {"Sc": 11.5, "Mn": 25.0, "Al": 16.4}}, "ground_state": {"method": "r²SCAN", "program": "our DFT code", "energy_above_hull_meV_per_atom": 64, "magnetic_order": "antiferromagnetic"}, "notes_on_the_results": {"notes": ["The remaining notes are on the crystal's structure and ground state.", "Against the structure on which the magnetic orders were first compared, the lowest one's relaxation strains the crystal by up to 1.1%."]}, "run_times": {"this_property": ["Our DFT code, r²SCAN single point with Bader charges (14 atoms, 360 k-points, spin-polarised): 35 s on 16 vCPUs (AMD EPYC)."]}}